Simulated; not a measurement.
{"formula": "Zr(HPO4)2·H2O", "space_group": "P2_1/c", "property": "electric field gradients and quadrupole couplings", "method": {"name": "r²SCAN+rVV10", "program": "dft", "known_error": "In our tests on 74 crystals, 83 quadrupole couplings of various elements lay typically 10% from the measured ones, and within 25% four times in five, though small ones can be far off."}, "notes": ["The gradients are for atoms at rest. Vzz is the tensor's principal value of largest size. A coupling is the size of eQVzz/h, for the isotope's tabulated quadrupole moment Q (Stone, IAEA, INDC(NDS)-0833, 2021). A site's number counts its element's sites in the structure's order.", "Our tests had no ²H. Where water or a CH₃, NH₃ or NH₄ group turns, a measured coupling is an average, and can be far smaller.", "The remaining notes are on the crystal's structure and ground state.", "The gap in r²SCAN+rVV10 is typically 20 to 30% too narrow, by our tests."], "caution": "Some of these results are doubtful; see the notes after them.", "structure": {"cell": {"a": 8.9, "b": 5.168, "c": 16.02, "beta": 111.43}, "sites": [["Zr", "4e", 0.24, 0.2455, 0.487], ["H", "4e", 0.1635, 0.0747, 0.2412], ["H", "4e", 0.2012, 0.6153, 0.2521], ["H", "4e", 0.3114, 0.7207, 0.831], ["H", "4e", 0.4251, 0.7374, 0.7307], ["P", "4e", -0.0044, 0.7452, 0.3827], ["P", "4e", 0.4718, 0.7393, 0.6067], ["O", "4e", 0.0504, 0.0251, 0.4017], ["O", "4e", 0.1025, 0.238, 0.2211], ["O", "4e", 0.1149, 0.1637, 0.0686], ["O", "4e", 0.1405, 0.5631, 0.406], ["O", "4e", 0.2642, 0.7258, 0.766], ["O", "4e", 0.3274, 0.5835, 0.0625], ["O", "4e", 0.3785, 0.1633, 0.4091], ["O", "4e", 0.4324, 0.038, 0.0723], ["O", "4e", 0.482, 0.2466, 0.7896]], "relaxed_in": "r²SCAN+rVV10", "starting_structure": "a calculated one from the Materials Project"}, "values": {"sites": {"Zr": {"Vzz_1e21_V_per_m2": -0.49, "asymmetry": 0.95, "isotope": "91Zr", "quadrupole_coupling_size_MHz": 2.06, "highest_NQR_line_MHz": 0.551}, "H1": {"Vzz_1e21_V_per_m2": 3.09, "asymmetry": 0.11, "isotope": "2H", "quadrupole_coupling_size_MHz": 0.214, "highest_NQR_line_MHz": 0.166}, "H2": {"Vzz_1e21_V_per_m2": 3.86, "asymmetry": 0.11, "isotope": "2H", "quadrupole_coupling_size_MHz": 0.267, "highest_NQR_line_MHz": 0.207}, "H3": {"Vzz_1e21_V_per_m2": 4.06, "asymmetry": 0.1, "isotope": "2H", "quadrupole_coupling_size_MHz": 0.28, "highest_NQR_line_MHz": 0.217}, "H4": {"Vzz_1e21_V_per_m2": 3.0, "asymmetry": 0.12, "isotope": "2H", "quadrupole_coupling_size_MHz": 0.207, "highest_NQR_line_MHz": 0.161}, "P1": {"Vzz_1e21_V_per_m2": 1.43, "asymmetry": 0.1}, "P2": {"Vzz_1e21_V_per_m2": 0.91, "asymmetry": 0.35}, "O1": {"Vzz_1e21_V_per_m2": 8.74, "asymmetry": 0.03, "Vzz_axis": "towards a neighbouring P", "isotope": "17O", "quadrupole_coupling_size_MHz": 5.41, "highest_NQR_line_MHz": 1.62}, "O2": {"Vzz_1e21_V_per_m2": 11.9, "asymmetry": 0.91, "Vzz_axis": "at 32° to the line to its nearest atom, an H", "isotope": "17O", "quadrupole_coupling_size_MHz": 7.36, "highest_NQR_line_MHz": 1.97}, "O3": {"Vzz_1e21_V_per_m2": 9.02, "asymmetry": 0.13, "Vzz_axis": "towards a neighbouring P", "isotope": "17O", "quadrupole_coupling_size_MHz": 5.58, "highest_NQR_line_MHz": 1.67}, "O4": {"Vzz_1e21_V_per_m2": 8.85, "asymmetry": 0.07, "Vzz_axis": "towards a neighbouring P", "isotope": "17O", "quadrupole_coupling_size_MHz": 5.48, "highest_NQR_line_MHz": 1.64}, "O5": {"Vzz_1e21_V_per_m2": -13.7, "asymmetry": 0.83, "Vzz_axis": "at 90° to the line to its nearest atom, an H", "isotope": "17O", "quadrupole_coupling_size_MHz": 8.48, "highest_NQR_line_MHz": 2.31}, "O6": {"Vzz_1e21_V_per_m2": 8.91, "asymmetry": 0.1, "Vzz_axis": "towards a neighbouring P", "isotope": "17O", "quadrupole_coupling_size_MHz": 5.52, "highest_NQR_line_MHz": 1.65}, "O7": {"Vzz_1e21_V_per_m2": 8.84, "asymmetry": 0.07, "Vzz_axis": "towards a neighbouring P", "isotope": "17O", "quadrupole_coupling_size_MHz": 5.47, "highest_NQR_line_MHz": 1.64}, "O8": {"Vzz_1e21_V_per_m2": 8.89, "asymmetry": 0.13, "Vzz_axis": "towards a neighbouring P", "isotope": "17O", "quadrupole_coupling_size_MHz": 5.5, "highest_NQR_line_MHz": 1.65}, "O9": {"Vzz_1e21_V_per_m2": 12.3, "asymmetry": 0.83, "Vzz_axis": "at 32° to the line to its nearest atom, an H", "isotope": "17O", "quadrupole_coupling_size_MHz": 7.59, "highest_NQR_line_MHz": 2.06}}}, "ground_state": {"method": "r²SCAN+rVV10", "program": "dft", "energy_above_hull_meV_per_atom": 0, "magnetic_order": "none"}, "notes_on_the_results": {"notes": ["By Löwdin's projections, O2's p orbital along the axis of Vzz holds 1.46 electrons, and the two across it 1.80 each on average; O5's p orbital along the axis of Vzz holds 1.90 electrons, and the two across it 1.56 each on average; O9's p orbital along the axis of Vzz holds 1.46 electrons, and the two across it 1.80 each on average. These counts move charge from anions to cations, so they compare only between sites with like neighbours, and to about 0.03 electron. In our tests such counts followed large changes of a gradient, but not always those of about 10%.", "Where the asymmetry is near 1, Vzz's sign and axis say little.", "The remaining notes are on the crystal's structure and ground state.", "Learned potentials relaxed some other structures of this formula and put them higher, and DFT didn't calculate them, so one may still be lower."]}, "run_times": {"this_property": ["r²SCAN+rVV10 single point with electric field gradients (64 atoms, 60 k-points): 29 s on 16 vCPUs (AMD EPYC).", "r²SCAN+rVV10 single point (64 atoms, 60 k-points): 41 s on 16 vCPUs (AMD EPYC).", "Together these used 19 vCPU-minutes."]}}